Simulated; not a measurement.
{"formula": "LiMn2SnO6", "space_group": "P1", "property": "Bader charges", "method": {"name": "r²SCAN+U (U = 1.7 eV on Mn), with Bader's analysis of the density", "program": "our DFT code", "known_error": "In our tests on over 100 crystals, our DFT code's and VASP's mean charges of an element differed by 0.01 e in the median, and by about 0.3 e at most, in perchlorates, where our DFT code's match a calculation with all the electrons."}, "notes": ["Sites are numbered by element in the order of the structure's list, and are given only where an element's atoms differ by 0.05 e or more.", "A Bader charge is not an oxidation state: in a salt it's usually smaller, and in an alloy it also counts how the atoms share the space.", "Our own script averages the atoms' charges, and gives any maximum of the density on a bond between two like atoms of a non-metal or metalloid to those atoms.", "The values leave out spin–orbit coupling.", "The remaining notes are on the crystal's structure and ground state.", "In our tests on oxides, the gap in r²SCAN with a U missed measured ones by 0.5 eV on average, and was about as often too wide as too narrow.", "r²SCAN+U can choose the wrong magnetic order, or give one to a crystal that really has none."], "caution": "The crystal's structure or ground state is in some doubt; see the notes after the results.", "structure": {"cell": {"a": 5.007, "b": 5.11, "c": 5.308, "alpha": 63.53, "beta": 89.67, "gamma": 61.4}, "sites": [["Li", "1a", 0, 0, 0], ["Mn", "1a", 0.214, 0.5643, 0.6328], ["Mn", "1a", 0.7266, 0.5464, 0.1449], ["Sn", "1a", 0.5128, 0.9713, 0.5292], ["O", "1a", 0.1144, 0.0374, 0.3626], ["O", "1a", 0.3202, 0.11, 0.8312], ["O", "1a", 0.4495, 0.446, 0.3611], ["O", "1a", 0.5753, 0.4864, 0.844], ["O", "1a", 0.8365, 0.7229, 0.3559], ["O", "1a", 0.9357, 0.722, 0.8474]], "relaxed_in": "r²SCAN+U (U = 1.7 eV on Mn)", "starting_structure": "a calculated one from the Alexandria database"}, "values": {"mean_charges_e": {"Li": 0.91, "Mn": 1.93, "Sn": 2.53, "O": -1.22}, "charges_of_unlike_sites_e": {"Mn1": 2.0, "Mn2": 1.87, "O1": -1.26, "O2": -1.22, "O3": -1.21, "O4": -1.21, "O5": -1.21, "O6": -1.2}, "mean_basin_volumes_Å3": {"Li": 3.1, "Mn": 7.4, "Sn": 10.1, "O": 12.5}}, "ground_state": {"method": "r²SCAN+U", "program": "our DFT code", "energy_above_hull_meV_per_atom": 106, "magnetic_order": "ferromagnetic"}, "notes_on_the_results": {"notes": ["The remaining notes are on the crystal's structure and ground state.", "The gap depends on the magnetic order: on the k-points of the final runs in r²SCAN+U, an order with opposed spins at +9.9 meV per Mn has a gap of about 0.6 eV, where the given order has none."]}, "run_times": {"this_property": ["Our DFT code, r²SCAN+U single point with Bader charges (10 atoms, 10×10×10 k-mesh, spin-polarised): 2.1 min on 16 vCPUs (Intel Xeon)."]}}